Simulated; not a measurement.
{"formula": "Sr3CoON2", "space_group": "P4/mmm", "property": "infrared spectrum", "method": {"name": "r²SCAN, from the harmonic vibrations at Γ and the Born charges, with those charges from Berry phases, and with the electronic permittivity in HSE06", "program": "dft", "known_error": "In our tests of r²SCAN on 200 measured infrared and Raman lines of 41 crystals, half of the frequencies were within 1.6% and nine in ten within 7%, soft ones worst, but no intensity was compared with a measurement; none of those tests was on a magnet."}, "notes": ["By symmetry, the optical modes are 2A1g + 2Eg, seen in Raman spectra alone; and 4A2u + 4Eu, seen in infrared spectra alone.", "Only a few kinds of bond are examined in naming a mode's motion, so it may also stretch others.", "The magnetic order has less symmetry than the atoms, and the modes are averaged over its domains, so any splitting that it causes is left out.", "The lines are at their harmonic, transverse frequencies. Stability away from Γ wasn't calculated. Intensities are areas, averaged over directions and for a mole of the formula as it's written. A relative one has the largest as 100, and is null where symmetry forbids the line. Brackets give the direction of the field that is absorbed. Only the main shares of the kinetic energy are given.", "The remaining notes are on the crystal's structure and ground state.", "r²SCAN can choose the wrong magnetic order, or give one to a crystal that really has none."], "caution": "Some of these results are doubtful; see the notes after them.", "structure": {"cell": {"a": 3.778, "c": 8.894}, "sites": [["Sr", "1a", 0, 0, 0], ["Sr", "2h", 0.5, 0.5, 0.2824], ["Co", "1b", 0, 0, 0.5], ["O", "1c", 0.5, 0.5, 0], ["N", "2g", 0, 0, 0.3006]], "relaxed_in": "r²SCAN", "starting_structure": "a calculated one, made by putting other elements into a structure from the Materials Project or the Crystallography Open Database and relaxing it with the learned potential PET-OMat"}, "values": {"infrared_active_lines": 8, "strongest_line_cm-1": 177, "its_intensity_km_per_mol": 1245, "total_intensity_km_per_mol": 4889, "highest_polar_longitudinal_frequency_cm-1": 802, "lines": [{"frequency_cm-1": 94, "symmetry": "Eg", "relative_intensity": null, "raman_active": true, "kinetic_energy": "Sr 91%"}, {"frequency_cm-1": 99, "symmetry": "Eu (⊥ c)", "relative_intensity": 10, "raman_active": false, "kinetic_energy": "Sr 84%"}, {"frequency_cm-1": 160, "symmetry": "A2u (∥ c)", "relative_intensity": 21, "raman_active": false, "kinetic_energy": "Sr 63%, Co 24%"}, {"frequency_cm-1": 167, "symmetry": "Eu (⊥ c)", "relative_intensity": 0, "raman_active": false, "kinetic_energy": "Co 46%, O 35%, Sr 18%"}, {"frequency_cm-1": 171, "symmetry": "A1g", "relative_intensity": null, "raman_active": true, "kinetic_energy": "Sr 100%"}, {"frequency_cm-1": 177, "symmetry": "Eu (⊥ c)", "relative_intensity": 100, "raman_active": false, "kinetic_energy": "O 60%, Sr 24%"}, {"frequency_cm-1": 186, "symmetry": "A2u (∥ c)", "relative_intensity": 11, "raman_active": false, "kinetic_energy": "Sr 61%, Co 28%"}, {"frequency_cm-1": 249, "symmetry": "Eg", "relative_intensity": null, "raman_active": true, "kinetic_energy": "N 91%", "motion": "turns CoN₂ groups"}, {"frequency_cm-1": 281, "symmetry": "Eu (⊥ c)", "relative_intensity": 83, "raman_active": false, "kinetic_energy": "N 87%", "motion": "bends CoN₂ groups"}, {"frequency_cm-1": 344, "symmetry": "A2u (∥ c)", "relative_intensity": 84, "raman_active": false, "kinetic_energy": "O 94%"}, {"frequency_cm-1": 737, "symmetry": "A2u (∥ c)", "relative_intensity": 84, "raman_active": false, "kinetic_energy": "N 70%, Co 29%", "motion": "stretches Co–N antisymmetrically"}, {"frequency_cm-1": 742, "symmetry": "A1g", "relative_intensity": null, "raman_active": true, "kinetic_energy": "N 100%", "motion": "stretches Co–N symmetrically"}]}, "ground_state": {"method": "r²SCAN", "program": "dft", "energy_above_hull_meV_per_atom": 8, "magnetic_order": "antiferromagnetic"}, "notes_on_the_results": {"notes": ["Those differ slightly, which adds to the error of any difference between the runs, and can by itself fail a check.", "The field's k-mesh was a little too coarse. So HSE06's response is corrected by half of the change that PBEsol+U shows from that mesh to a converged one, since HSE06's electronic permittivity changed by about that share in our tests. Uncorrected, the mean electronic permittivity is 4.92. In our tests HSE06's electronic permittivity was 5% below the measured one in MnO, and 7 to 25% below PBEsol+U's in four oxides.", "The second strongest line, at 344 cm⁻¹, is 84% as strong as the strongest, so a small error could make them change places.", "The Born charges, as means over directions and each element's atoms, are 2.56 for Sr, 0.02 for Co, −2.70 for O and −2.50 for N. A line's dipole needn't follow from the mean Born charges, since their principal values run from 2.02 to 3.84 for Sr, from −0.97 to 2.01 for Co, from −3.56 to −2.27 for O and from −3.17 to −2.17 for N.", "The remaining notes are on the crystal's structure and ground state.", "Without a U, the gap in r²SCAN of a compound with moments on an open d shell can be several times too narrow."]}, "run_times": {"this_property": ["r²SCAN finite-difference Γ-point phonons with their ground state (14 atoms, 80 k-points, spin-polarised): 8.6 min on 16 vCPUs (AMD EPYC).", "r²SCAN single point with Berry-phase polarisation, 13 runs (14 atoms, 250 k-points, spin-polarised): 13 s to 1.9 min each on 16 vCPUs, summing to 10 min.", "HSE06 single point (14 atoms, 32 k-points, spin-polarised): 27 s on 16 vCPUs (AMD EPYC).", "HSE06 DFPT permittivity and Born charges with their ground state (14 atoms, 32 k-points, spin-polarised): 31 min on 32 vCPUs (AMD EPYC).", "PBEsol+U single point, 5 runs (14 atoms, spin-polarised): from 5 s (24 k-points, light settings) to 13 s (40 k-points) on 4 vCPUs (AMD EPYC), summing to 47 s.", "PBEsol+U search for the lowest filling of the orbitals, 2 runs (14 atoms, 12 k-points, spin-polarised, light settings): 4 to 8 s each on 4 vCPUs (AMD EPYC).", "PBEsol+U single point with band energies, 2 runs (14 atoms, 150 k-points, spin-polarised): 17 s (bands at 26 k-points) and 19 s (bands at 65 k-points) on 16 vCPUs (AMD EPYC).", "PBEsol+U DFPT permittivity and Born charges with their ground state (14 atoms, 32 k-points, spin-polarised): 81 s on 16 vCPUs (AMD EPYC).", "PBEsol+U DFPT permittivity and Born charges with their ground state (14 atoms, 80 k-points, further k-points of its own for the field's response, spin-polarised): 1.9 min on 16 vCPUs (AMD EPYC).", "Together these used 23 vCPU-hours."]}}